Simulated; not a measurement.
{"formula": "Rb3Y2TiTe6", "space_group": "C2/m", "property": "orbital make-up of the electronic states", "method": {"name": "r²SCAN+rVV10, with Löwdin's projections of the states", "program": "our DFT code", "known_error": "In our tests on 61 crystals, our DFT code and VASP agreed within 0.05 eV on a centre and 1 point on a share nine times in ten, but another choice of orbitals often changes a share by 10 to 60% of itself, and typically moves a centre by 0.1 eV, or by 0.3 for an early metal's d and 0.7 for a metal's p."}, "notes": ["Our DFT code projects the states on free atoms' orbitals, made orthogonal by Löwdin's method, and our own script averages over energy, so counts and shares are approximate.", "The values leave out spin–orbit coupling.", "The remaining notes are on the crystal's structure and ground state.", "The ground state leaves out spin–orbit coupling, which may narrow or close its gap.", "Without a U, the gap in r²SCAN+rVV10 of a compound with moments on an open d shell can be several times too narrow.", "r²SCAN+rVV10 can choose the wrong magnetic order, or give one to a crystal that really has none."], "structure": {"cell": {"a": 7.632, "b": 13.157, "c": 8.788, "beta": 106.86}, "sites": [["Rb", "2a", 0, 0, 0], ["Rb", "4g", 0, 0.3269, 0], ["Y", "4h", 0, 0.1657, 0.5], ["Ti", "2d", 0, 0.5, 0.5], ["Te", "4i", 0.2492, 0, 0.6986], ["Te", "8j", 0.2228, 0.3425, 0.6952]], "relaxed_in": "r²SCAN+rVV10", "starting_structure": "a calculated one from the Alexandria database"}, "values": {"filled_shells": null, "shares_of_the_band_edges_percent": null}, "ground_state": {"method": "r²SCAN+rVV10", "program": "our DFT code", "energy_above_hull_meV_per_atom": 31, "magnetic_order": "ferromagnetic"}, "notes_on_the_results": {"notes": ["A run for this analysis departs from the ground state's: the gap between the same k-points is 0.68 eV in place of 0.31. So one of the two isn't converged, or they are in different states. For that reason its figures, which follow, don't count as the crystal's values. Filled states per atom, of the shells that this analysis covers, with their centre, and in brackets their mean energies around the 10% and the 90% mark: Rb 4p, 6.0 electrons at −11.72 eV (−11.95 to −11.24); Y 4d, 1.8 electrons at −2.85 eV (−9.22 to −1.45); Ti 3d, 2.5 electrons at −1.66 eV (−4.06 to 0.00); Te 5s, 1.8 electrons at −10.54 eV (−11.39 to −9.99); Te 5p, 4.8 electrons at −2.17 eV (−3.39 to −1.08). Energies are from the valence-band top, and states are counted down to −17 eV. A shell may have gaps between its marks, and a little weight in a distant band can pull either one far out. The d shell of Y is wide enough to take in part of its neighbours' states, so its count can be too high. The highest energy at which Rb 4p holds most of the states is −11.54 eV, and the next band begins 0.15 eV above that.", "A run for this analysis departs from the ground state's: the gap between the same k-points is 0.68 eV in place of 0.31. So one of the two isn't converged, or they are in different states. For that reason its figures, which follow, don't count as the crystal's values. States within 0.3 eV of the valence-band top: 80% Ti 3d, 13% Te 5p, 3% Y 4d and 3% in other orbitals. The highest filled state itself is 78% Ti 3d, 12% Te 5p, 5% Y 4d and 5% in other orbitals. The d shell of Y is wide enough to take in part of its neighbours' states, so its share can be too high. States within 0.3 eV of the conduction-band bottom: 81% Ti 3d, 11% Te 5p, 3% Y 4d and 5% in other orbitals. The lowest empty state itself is 81% Ti 3d, 6% Te 5p, 5% Y 4d and 8% in other orbitals. The analysis covers only Y 4d, Ti 3d, Te 5s and Te 5p, so any other shell, such as the s of Rb, Y and Ti, counts among the other orbitals, however large its part. The other spin's edge lies 0.51 eV below the top and 0.46 eV above the bottom. The top and the bottom have the same spin."]}, "run_times": {"this_property": ["Our DFT code, r²SCAN+rVV10 single point with density of states, 2 runs (12 atoms, 567-point k-mesh for the density of states, spin-polarised): 2.8 min (100 k-points) and 5.7 min (245 k-points) on 16 vCPUs (Intel Xeon)."]}}